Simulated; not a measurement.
{"formula": "Ba3Rh2O7", "space_group": "I4/mmm", "property": "magnetocrystalline anisotropy and orbital moments", "method": {"name": "r²SCAN with spin–orbit coupling, by second variation with a local stand-in for r²SCAN's exchange–correlation kernel in the spins' response", "program": "dft", "known_error": "On 20 ferromagnetic metals in our tests, given their measured structures and orders, it had the measured easy direction for 15 and the anisotropy constant within a factor of two for 10, but another order can reverse its sign."}, "notes": ["These values belong to the calculated collinear order, which may well not be the real one, and another order would have others.", "The finest k-mesh has 1,944 points, with 102 empty bands and a smearing of 0.1 eV.", "An element's sites are numbered as they come in the structure.", "The remaining notes are on the crystal's structure and ground state.", "Without a U, r²SCAN can turn an insulating oxide or halide with moments into a metal.", "r²SCAN can give a metal moments that are too large, or that the real one lacks, and can choose the wrong order."], "caution": "The crystal's structure or ground state is in some doubt; see the notes after the results.", "structure": {"cell": {"a": 4.005, "c": 21.423}, "sites": [["Ba", "2a", 0, 0, 0], ["Ba", "4e", 0, 0, 0.1836], ["Rh", "4e", 0, 0, 0.4036], ["O", "2b", 0, 0, 0.5], ["O", "4e", 0, 0, 0.3098], ["O", "8g", 0, 0.5, 0.0959]], "relaxed_in": "r²SCAN", "starting_structure": "a calculated one from the Alexandria database"}, "values": {"anisotropy_constant_MJ_per_m3": null}, "ground_state": {"method": "r²SCAN", "program": "dft", "energy_above_hull_meV_per_atom": 50, "magnetic_order": "antiferromagnetic", "kind_of_order_is_decided_in_this_method": false}, "notes_on_the_results": {"notes": ["None of the figures below is given as a value, since it is an oxide or a halide that comes out as a metal, which is often false and then spoils the anisotropy.", "Spin–orbit coupling is added to the collinear state by second variation. In r²SCAN the spin moments within atomic spheres are Rh ±0.55, O3 ±0.15 μB.", "The spins come out lying in the plane at right angles to c. Along c they cost 0.144 meV per magnetic atom more, so K = −0.268 MJ/m³, to within about 0.180 from the k-points and their smearing.", "Orbital moments within atomic spheres, in second variation, with the spins along c and then along a, and positive where parallel to the atom's spin: Rh 0.054 and 0.060; O2 0.002 and 0.002; O3 0.004 and 0.011 μB.", "In the calculated order, spins are parallel out to 4.00 Å, and opposed in all of the Rh–Rh pairs at 4.13 Å and in none at 5.66 Å. The real crystal's pattern can be another.", "The remaining notes are on the crystal's structure and ground state.", "The magnetic order is undecided, since the lowest states are too close to rank with confidence.", "The ground state leaves out spin–orbit coupling, which is strong on Rh, and can change or remove the moments, and with them the order and any gap."]}, "run_times": {"this_property": ["r²SCAN single point with force-theorem magnetic anisotropy, 2 runs (12 atoms, 243 k-points, spin-polarised): 35 s and 1.9 min (1,944-point k-mesh for the non-self-consistent bands) on 16 vCPUs (AMD EPYC).", "pymatgen, Ewald sums of magnetic dipoles: 1 s on 4 vCPUs (AMD EPYC).", "Together these used 40 vCPU-minutes."]}}